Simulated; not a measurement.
{"property": "core-level binding energies and their shifts (XPS)", "surface": "bare NiSi(010), in the setting Pnma, whose b is the shortest axis", "species": "acetone (acetone), adsorbed whole. Its O is bonded to 1 Si of the surface; 1 of its C is bonded to 1 Si of the surface.", "structure_from": "r²SCAN+rVV10 in our DFT code relaxed it, after a search with a learned potential. It's the lowest structure found in which the adsorbate stays whole, and its reactions, which may lead lower, weren't searched for. In that functional it lies at -2.41 eV from the clean slab and the free adsorbate.", "series": ["Core levels after adsorption of acetone on bare silicides and aluminides, changing the compound"], "slab": "The slab was cut from the bulk crystal, with 5 atomic layers. The lowest 2 are held at the bulk's places. Here its cell has 40 Ni, 40 Si, 3 C, O and 6 H in all, on 1.13 nm², which makes 0.89 of the added species per nm². This five-layer slab takes a (1×2) distortion of up to 0.5 Å, which is calculated and not a measured one, and an adsorbate can change it. The clean face is metastable, as a rearranged form of a slab of 80 atoms lies about 0.1 eV lower in r²SCAN+rVV10.", "definition": "A binding energy is the energy that takes one electron out of that atom's core shell, with the other electrons relaxed and the nuclei held, as in the main line of an X-ray photoelectron spectrum (XPS). It counts from the Fermi level. For a shift from a gas, the clean face's work function is added. A shift is this line less the other, so that a positive one is a higher binding energy. Its initial-state part is the change in the depth of the shell's Kohn–Sham level without a hole, and its final-state part is the rest, which is negative where the hole is better screened. Satellites, multiplets and vibrations are left out.", "method": "Plane-wave PAW DFT in VASP 6.6.1, in r²SCAN, RPBE and PBEsol, all on that one structure, with a cutoff of 450 eV, real-space projectors, Gaussian smearing of 0.15 eV, a shifted 3×3 mesh, and the Coulomb kernel cut off across the vacuum. The PAW files are Ni, Si_GW, C, O and H. Each energy is the difference of two self-consistent total energies, with and without the hole (ΔSCF). The hole is spherical and has no spin, and the rest of the core is frozen. The runs have no spin. The electron goes to the Fermi level. Our own classical correction, for a charge and its mirror image with the calculated dipole, takes out the repulsion of the hole's periodic images. Charges are Bader's, from critic2, and count the hole's own. They're only a rough guide to a shift, since a hole makes its atom's basin swell, and the border between two atoms of one element moves easily. So a species' gain of Bader electrons overstates what the hole draws from the slab, most of all where its atom is bonded to the surface. A bond here is a distance within about 0.4 Å of the sum of two covalent radii.", "scale": "The calculation gives only differences, so each functional is made to match one measured line of each element, which no shift depends on: O 1s at 539.9 eV in H2O gas (as given by Ozaki et al., 2016); C 1s at 290.84 eV in CH4 gas (as given by Wang and Chong, 2025); Si 2p3/2 at 107.1 eV in SiH4 gas (our estimate from the 107.3 eV that Ozaki et al., 2016 give for Si 2p, which we take for the doublet's centre); Ni 2p3/2 at 852.8 eV from the Fermi level in NiAl (as given by Hsu et al., 1988).", "known_errors": "Our lab check was on faces of metals, clean and with atoms or small molecules. r²SCAN missed 19 measured shifts of the substrate's own top atoms by 0.07 eV on average, or 20% of their mean size (RPBE by 0.06 eV and PBEsol by 0.06 eV), and by 0.1 at most, and had the right sign in 15 of the 15 of 0.2 eV or more. It missed 34 binding energies by 0.20 eV on average, or 0.05% (RPBE by 0.26 eV and PBEsol by 0.27 eV), and by 0.7 at most. In a change of those from one species or surface to another it missed by 0.29 eV, or 23% of the changes' mean size. That met our own marks. It had no case like this one, with such a species on this sort of substrate, so these values' errors may be larger. The scale of Ni is set in a metallic crystal, and carries over to other materials less well. On such scales r²SCAN's binding energies of gases were off from measurements by -0.1 to +0.1 eV for Sn, -1.2 to -0.3 eV for Ti, -1.1 to -0.3 eV for Cr, +0.3 to +0.4 eV for Fe and +0.2 to +0.9 eV for Co (at most 0.3%), and no other element was tested. A distance between such a line and another element's has that error too, and shifts between like compounds should be surer. On the molecules by which we chose the PAW files, r²SCAN's shifts differed on average from those of all-electron PySCF, whose whole core relaxes, by 0.03 eV for O (2%; 8 molecules; 0.05 eV in the final-state part alone), 0.05 eV for C (1%; 10 molecules; 0.03 eV in the final-state part alone), 0.18 eV for Si (7%; 6 molecules; 0.11 eV in the final-state part alone) and 0.08 eV for Ni (8%; 3 molecules; 0.23 eV in the final-state part alone). In tests on Al, Cu or Ru, a line moved by 0.02 eV on average and 0.07 at most with the holes twice as far apart, at the same coverage (6 holes, in PBEsol); by 0.01 eV on average and 0.02 at most with a finer k-mesh (6 holes, in PBEsol); by 0.04 eV on average and 0.14 at most with a cutoff of 600 eV and exact projectors (6 holes, in r²SCAN). At the top of a tall species the holes' distance moved one by 0.11 eV. No thicker slab of a metal was tested. No shift of a surface species from a free molecule was checked against measurements, and such a one also has the error of the face's vacuum level. The lines are for this coverage, and include the field of the species in the other cells. In three PBEsol tests outside metals, a quarter of the coverage moved a line by 0.14 to 0.37 eV, or 14 to 27% of the species' change to the vacuum level. A line also depends on its structure: bonds 0.02 Å shorter moved one molecule's Hf 4f by 0.22 eV.", "substrate": {"about": "Its own lines are of a hole in a supercell of 96 atoms of the bulk crystal, at the slab's calculated lattice. The scales' crystals have lattices of their own, so even a pure metal's line can differ a little from the one that sets its scale.", "binding_energy_eV": {"Ni 2p3/2": {"r²SCAN": 853.74, "RPBE": 853.68, "PBEsol": 853.66}, "Si 2p3/2": {"r²SCAN": 99.57, "RPBE": 99.68, "PBEsol": 99.77}}, "clean_face's_work_function_eV": {"r²SCAN": 4.72, "RPBE": 4.54, "PBEsol": 4.73}, "work_function_with_the_species_in_r²SCAN_eV": 4.51}, "lines": [{"line": "O 1s", "atom": "O1", "which_is": "O in acetone, bonded to C, and to Si of the surface", "atoms_like_it_with_itself": 1, "bond_lengths_ang": {"C": [1.45], "surface Si": [1.66]}, "height_over_the_clean_face's_outermost_heavy_atom_ang": 1.5, "binding_energy_eV": {"r²SCAN": 530.91, "RPBE": 530.92, "PBEsol": 531.07}, "shifts": [{"from": "free acetone's O bonded to C", "eV": {"r²SCAN": -2.15, "RPBE": -2.29, "PBEsol": -2.08}, "initial-state_part_in_r²SCAN_eV": 1.01, "final-state_part_in_r²SCAN_eV": -3.16}], "in_r²SCAN": {"bader_charge_without_and_with_the_hole_e": [-1.36, -0.83], "species'_gain_of_bader_electrons_with_the_hole": 0.44, "correction_for_the_hole's_images_already_included_eV": -0.02}}, {"line": "C 1s", "atom": "C2", "which_is": "C in acetone, bonded to O and 2 C, and to Si of the surface", "atoms_like_it_with_itself": 1, "bond_lengths_ang": {"O": [1.45], "C": [1.52, 1.52], "surface Si": [2.0]}, "height_over_the_clean_face's_outermost_heavy_atom_ang": 1.8, "binding_energy_eV": {"r²SCAN": 285.35, "RPBE": 285.36, "PBEsol": 285.49}, "shifts": [{"from": "free acetone's C bonded to O and 2 C", "eV": {"r²SCAN": -3.63, "RPBE": -3.6, "PBEsol": -3.48}, "initial-state_part_in_r²SCAN_eV": -0.17, "final-state_part_in_r²SCAN_eV": -3.46}], "in_r²SCAN": {"bader_charge_without_and_with_the_hole_e": [-0.07, -0.77], "species'_gain_of_bader_electrons_with_the_hole": 0.5, "correction_for_the_hole's_images_already_included_eV": -0.03}}, {"line": "C 1s", "atom": "C3", "which_is": "C in acetone, bonded to 3 H and C", "atoms_like_it_with_itself": 2, "bond_lengths_ang": {"H": [1.09, 1.09, 1.1], "C": [1.52]}, "height_over_the_clean_face's_outermost_heavy_atom_ang": 2.7, "binding_energy_eV": {"r²SCAN": 284.22, "RPBE": 284.27, "PBEsol": 284.22}, "shifts": [{"from": "free acetone's C bonded to 3 H and C", "eV": {"r²SCAN": -2.19, "RPBE": -2.25, "PBEsol": -2.18}, "initial-state_part_in_r²SCAN_eV": 0.16, "final-state_part_in_r²SCAN_eV": -2.35}], "in_r²SCAN": {"bader_charge_without_and_with_the_hole_e": [0.04, -1.11], "species'_gain_of_bader_electrons_with_the_hole": 0.38, "range_of_the_like_atoms'_initial-state_shifts_from_this_one_eV": [0.0, 0.06], "correction_for_the_hole's_images_already_included_eV": -0.09}}, {"line": "Si 2p3/2", "atom": "Si4", "which_is": "surface Si bonded to 4 Ni and Si, and to O of the species", "atoms_like_it_with_itself": 1, "bond_lengths_ang": {"Ni": [2.26, 2.33, 2.42, 2.45], "Si": [2.57], "species O": [1.66]}, "height_over_the_clean_face's_outermost_heavy_atom_ang": 0.1, "binding_energy_eV": {"r²SCAN": 99.76, "RPBE": 99.83, "PBEsol": 99.92}, "shifts": [{"from": "the substrate's own line", "eV": {"r²SCAN": 0.19, "RPBE": 0.15, "PBEsol": 0.16}, "initial-state_part_in_r²SCAN_eV": 0.0, "final-state_part_in_r²SCAN_eV": 0.19}], "in_r²SCAN": {"bader_charge_without_and_with_the_hole_e": [1.12, 0.48], "correction_for_the_hole's_images_already_included_eV": 0.0}}, {"line": "Si 2p3/2", "atom": "Si5", "which_is": "surface Si bonded to 4 Ni and Si, and to C of the species", "atoms_like_it_with_itself": 1, "bond_lengths_ang": {"Ni": [2.31, 2.4, 2.45, 2.45], "Si": [2.46], "species C": [2.0]}, "height_over_the_clean_face's_outermost_heavy_atom_ang": 0.2, "binding_energy_eV": {"r²SCAN": 99.2, "RPBE": 99.31, "PBEsol": 99.42}, "shifts": [{"from": "the substrate's own line", "eV": {"r²SCAN": -0.37, "RPBE": -0.37, "PBEsol": -0.35}, "initial-state_part_in_r²SCAN_eV": -0.43, "final-state_part_in_r²SCAN_eV": 0.06}], "in_r²SCAN": {"bader_charge_without_and_with_the_hole_e": [0.8, -0.17], "correction_for_the_hole's_images_already_included_eV": 0.0}}], "agreement_of_the_functionals": {"shifts_whose_sign_they_agree_on": 5, "shifts_whose_sign_they_disagree_on": 0, "their_mean_span": "0.10 eV, or 6% of the shifts' mean size"}, "clean_face's_top_atoms'_binding_energies_in_r²SCAN_eV": ["Si bonded to 4 Ni and Si, 0.0 Å deep: 98.99", "Si bonded to 5 Ni, 0.0 Å deep: 99.49", "Si bonded to 6 Ni and Si, 1.7 Å deep: 99.35"], "structure": {"about": "In Å, with z along the outward normal. The atoms with lines are numbered, and the rest of the species and the slab's nearest atoms follow.", "cell_ang": [[10.179, 0.0, 0.0], [0.0, 11.095, 0.0], [0.0, 0.0, 21.0]], "atoms": ["O1 0.00 0.00 0.00", "C2 -1.16 -0.83 0.28", "C3 -0.66 -1.96 1.17", "Si4 0.20 0.82 -1.42", "Si5 -2.04 -1.60 -1.34", "C -2.16 0.04 1.03", "H -3.05 -0.54 1.31", "H -1.70 0.44 1.94", "H -2.49 0.89 0.41", "H -0.21 -1.54 2.08", "H 0.10 -2.55 0.65", "H -1.47 -2.63 1.45", "Ni -1.39 2.42 -1.56", "Ni -3.80 -3.09 -1.53", "Ni -1.23 -0.09 -3.03", "Ni 1.18 3.03 -1.63", "Ni 1.30 -0.73 -2.97", "Ni -3.74 -0.69 -2.84", "Ni -1.33 -3.93 -1.64", "Si -0.36 -2.31 -2.99", "Ni 1.17 -3.15 -1.57", "Si 2.18 1.45 -2.93", "Si -4.74 0.94 -1.52", "Si -0.37 3.37 -3.23", "Si -2.90 -4.17 -3.22", "Ni -3.85 3.09 -1.64", "Si 0.39 0.43 -4.74", "Si -2.18 -1.26 -4.74", "Si -2.84 1.51 -3.00"]}, "run_times": ["the ground state of a slab in VASP, in PBEsol and then RPBE and then r²SCAN (90 atoms): 1,879 s on 16 vCPUs (AMD EPYC).", "a core hole of a slab in VASP, in PBEsol and then RPBE and then r²SCAN, 5 runs (90 atoms): 1,299 to 2,478 s each on 16 vCPUs (AMD EPYC, Intel Xeon)."]}